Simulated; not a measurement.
{"formula": "Mg3NiGa3", "space_group": "C2/m", "property": "electric field gradients and quadrupole couplings", "method": {"name": "r²SCAN", "program": "our DFT code", "known_error": "In our tests on 74 crystals, 83 quadrupole couplings of various elements lay typically 10% from the measured ones, and within 25% four times in five, though small ones can be far off."}, "notes": ["The gradients are for atoms at rest. Vzz is the tensor's principal value of largest size. A coupling is the size of eQVzz/h, for the isotope's tabulated quadrupole moment Q (Stone, IAEA, INDC(NDS)-0833, 2021). A site's number counts its element's sites in the structure's order.", "The gradient at Ni is less sure than the known error says. In our repeats of gradients over 0.3 × 10²¹ V/m² that passed our other checks, our DFT code's and VASP's sizes differed by over a quarter at 17 of 48 sites of Ni and 12 of 44 of Ir, against 4% of all others."], "caution": "Some of these results are doubtful; see the notes after them.", "structure": {"cell": {"a": 9.661, "b": 4.042, "c": 13.499, "beta": 108.68}, "sites": [["Mg", "4i", 0.0239, 0, 0.3846], ["Mg", "4i", 0.1029, 0, 0.9172], ["Mg", "4i", 0.2461, 0, 0.2394], ["Ni", "4i", 0.2606, 0, 0.6065], ["Ga", "4i", 0.353, 0, 0.4599], ["Ga", "4i", 0.3856, 0, 0.9215], ["Ga", "4i", 0.4654, 0, 0.7603]], "relaxed_in": "r²SCAN", "starting_structure": "a calculated one from the Alexandria database"}, "values": {"sites": {"Mg1": {"Vzz_1e21_V_per_m2": -0.87, "asymmetry": 0.92, "isotope": "25Mg", "quadrupole_coupling_size_MHz": 4.18, "highest_NQR_line_MHz": 1.12}, "Mg2": {"Vzz_1e21_V_per_m2": -0.88, "asymmetry": 0.03, "isotope": "25Mg", "quadrupole_coupling_size_MHz": 4.22, "highest_NQR_line_MHz": 1.27}, "Mg3": {"Vzz_1e21_V_per_m2": -0.38, "asymmetry": 1.0, "isotope": "25Mg", "quadrupole_coupling_size_MHz": 1.85, "highest_NQR_line_MHz": 0.489}, "Ni": {"Vzz_1e21_V_per_m2": -1.37, "asymmetry": 0.08, "isotope": "61Ni", "quadrupole_coupling_size_MHz": 5.35, "highest_NQR_line_MHz": 2.68}, "Ga1": {"Vzz_1e21_V_per_m2": -6.38, "asymmetry": 0.44, "Vzz_axis": "along b", "isotope": "69Ga", "quadrupole_coupling_size_MHz": 26.4, "highest_NQR_line_MHz": 13.6}, "Ga2": {"Vzz_1e21_V_per_m2": 4.58, "asymmetry": 0.23, "Vzz_axis": "along b", "isotope": "69Ga", "quadrupole_coupling_size_MHz": 18.9, "highest_NQR_line_MHz": 9.55}, "Ga3": {"Vzz_1e21_V_per_m2": -5.6, "asymmetry": 0.91, "Vzz_axis": "towards a neighbouring Ni", "isotope": "69Ga", "quadrupole_coupling_size_MHz": 23.1, "highest_NQR_line_MHz": 13.1}}}, "ground_state": {"method": "r²SCAN", "program": "our DFT code", "energy_above_hull_meV_per_atom": 33, "magnetic_order": "none"}, "notes_on_the_results": {"notes": ["By Löwdin's projections, Ga1's p orbital along the axis of Vzz holds 1.03 electrons, and the two across it 0.91 each on average; Ga2's p orbital along the axis of Vzz holds 1.02 electrons, and the two across it 0.99 each on average; Ga3's p orbital along the axis of Vzz holds 1.09 electrons, and the two across it 1.03 each on average. These counts move charge from anions to cations, so they compare only between sites with like neighbours, and to about 0.03 electron. In our tests an imbalance of under 0.2 electron followed the gradient poorly.", "At Mg1, Mg2, Mg3 and Ni, a coarser mesh of k-points may change the gradient by up to a quarter, or by 0.04 × 10²¹ V/m² where it is small.", "Where the asymmetry is near 1, Vzz's sign and axis say little."]}, "run_times": {"this_property": ["Our DFT code, r²SCAN single point with electric field gradients, 2 runs (14 atoms): 17 s (400 k-points) and 27 s (864 k-points) on 16 vCPUs (AMD EPYC).", "Our DFT code, r²SCAN single point (14 atoms, 400 k-points): 30 s on 16 vCPUs (AMD EPYC).", "Together these used 20 vCPU-minutes."]}}